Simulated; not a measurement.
{"material": "amorphous SiO₂/largely crystalline HfO₂ with an oxide layer of 75% Ce and 25% Sr", "family": "dipole layers between amorphous silica and largely crystalline hafnia", "design": {"dopant": "Sr", "codopant": "Ce", "share": 75}, "added_cations_1e14_per_cm2": {"Ce": 5.44, "Sr": 1.81}, "method": "Learned potentials made this structure. NEP89 quenched the two films, and PET-MAD relaxed them, and then, with every mass set to 25 u, melted the middle of the stack at 5000 K, held it at 3200 K for 4.5 ps, cooled it to 1400 K in 9 ps and then to 100 K, and relaxed it. r²SCAN at 500 eV (PAW, Γ point, dipole correction) then relaxed it for up to 12 steps, towards 0.12 eV/Å. Atoms tagged 0 stayed where the potentials put them, and those tagged 2 moved as one body. The undoped stacks' and crystalline oxides' values were calculated beforehand in the DFT code, with the same PAW files. A threshold shift is the vacuum step of a blank, which is the same stack with a layer of HfO₂, less this stack's.", "check_against_measurements": "This method missed its check: for six elements, differences between mean shifts were 0.32 V off, where 0.25 was allowed and predicting no change gives 0.44. That supports a large change's direction, and not its size. The other quantities are unchecked. No measured shift was compared for Ce. Measured with Sr alone, in other stacks: the most negative of five caps of unknown dose (Kirsch et al., Applied Physics Letters, 2008), whose shifts were 0.25 to 0.6 V in size (Sivasubramani et al., VLSI Symposium 2007).", "limits": "There is no silicon channel, gate metal or fixed charge, and the layer was put at the interface by hand. The potentials have no explicit long-range electrostatics. PET-MAD's energies favour large dipoles more than r²SCAN's do, so it probably exaggerates differences between layers. The slab's free faces can set its gap. The melt's height is fixed by an assumed volume for each oxide, which the added thickness mostly repeats.", "note": "This is one small glass. Its step scatters from glass to glass by 0.6 to 1.2 V, depending on the layer, so only the mean of many is a prediction. A state's shares are as the DFT code divides it among the atoms, and another division would give other shares.", "zero_of_the_shifts": "The blank only adds HfO₂ to HfO₂, which should shift nothing, yet its vacuum step lies 0.26 ± 0.05 V from that of the stack with no layer, for an unknown cause. So the zero of these shifts is unsure by about that much, and those from the blank were mostly more negative than the measured ones.", "threshold_shift_of_all_cells_V": {"mean": -0.599, "standard_error": 0.063, "cells": 122, "mean_from_the_stack_with_no_layer": -0.347}, "r2SCAN": {"vacuum_step_hafnia_less_silica_eV": -0.618, "slab_gap_eV": 1.509, "highest_filled_state_shares": {"O": 0.95, "Si": 0.0, "Hf": 0.05, "Sr": 0.0, "Ce": 0.0}, "lowest_empty_state_shares": {"O": 0.04, "Si": 0.0, "Hf": 0.0, "Sr": 0.0, "Ce": 0.96}, "threshold_shift_V": -1.022, "largest_force_left_eV_per_angstrom": 0.033, "dopants": {"Ce": {"effective_coordination_number": 5.2, "oxygen_bond_angstrom": 2.214, "share_of_its_oxygens_on_Si": 0.31, "share_of_its_oxygens_on_Hf": 0.62}, "Sr": {"effective_coordination_number": 4.93, "oxygen_bond_angstrom": 2.497, "share_of_its_oxygens_on_Si": 0.64, "share_of_its_oxygens_on_Hf": 0.09}}, "Si_O_Si_bridges": 43, "oxygens_on_one_Si": 10, "O_O_bonds": 0}, "HSE06_on_that_structure": {"vacuum_step_hafnia_less_silica_eV": -0.643, "slab_gap_eV": 3.026}, "structure_from_the_learned_potentials": {"cell_angstrom": [10.5, 10.5, 29.0], "elements": "O O Si O Si O Si O O O O Si O Si O O Si O O O O O O Si O O O O Si O O O Si Si Si O O Si O O Si O Si O O Si Si O O Si O Si Si O Si Si O O O O O O O O O O O Si O O Si Si O O Hf Hf O O O Hf Hf O O O O Hf Hf O Hf O Hf Hf O O O O O O O Hf Hf O O O O O O O O O Hf Hf O O O Hf Hf O O Hf O Hf O O O O Hf O Hf Hf O Hf Hf O O O O O Hf O Hf O O O O O Sr O O O O Ce Ce O O Ce Ce O O O O O Ce O Ce Sr", "tags": "0000110011101101010100000011000010000101101100111010111101000110010010101112212211121221222121112122111121111221121212222122211122211222121212211111111111111111111111", "positions_angstrom": [[2.664, 7.051, 7.269], [5.564, 3.476, 7.74], [6.219, 0.589, 6.77], [2.446, 10.055, 8.68], [5.055, 4.918, 12.969], [6.271, 8.223, 14.357], [6.163, 3.412, 6.24], [1.375, 8.033, 5.236], [1.874, 1.563, 18.165], [6.577, 6.591, 9.804], [9.598, 9.252, 11.461], [8.824, 4.387, 7.058], [3.994, 1.594, 14.347], [5.834, 2.933, 10.874], [7.292, 1.156, 7.882], [10.468, 7.084, 12.292], [5.41, 6.345, 5.746], [4.007, 7.101, 9.61], [6.736, 7.254, 5.437], [0.077, 0.049, 9.467], [0.376, 8.959, 7.488], [8.032, 5.595, 7.738], [9.531, 3.603, 8.298], [0.558, 3.048, 8.32], [3.46, 4.846, 8.318], [6.916, 9.828, 6.036], [3.759, 4.527, 13.863], [5.7, 1.318, 10.4], [0.179, 8.973, 5.889], [4.008, 6.889, 5.052], [3.392, 2.081, 8.34], [5.607, 4.732, 5.422], [0.922, 2.516, 11.479], [7.649, 8.38, 6.228], [3.836, 6.4, 8.196], [9.908, 4.815, 5.917], [5.872, 1.86, 5.773], [6.584, 6.771, 15.031], [5.21, 6.528, 7.345], [0.952, 8.16, 9.96], [9.618, 0.203, 10.715], [7.77, 8.082, 7.838], [5.272, 7.135, 10.668], [9.112, 7.02, 9.868], [9.162, 8.438, 5.59], [3.307, 0.58, 7.718], [7.853, 6.804, 8.842], [7.264, 3.025, 10.054], [2.3, 5.547, 17.916], [0.934, 4.253, 5.812], [2.308, 1.851, 12.008], [4.21, 3.451, 8.604], [7.138, 1.456, 9.498], [8.164, 6.609, 15.29], [1.004, 9.373, 8.888], [6.9, 9.725, 14.464], [0.987, 2.714, 5.19], [4.57, 3.612, 10.173], [1.383, 4.032, 7.341], [1.86, 5.415, 5.178], [4.829, 0.07, 7.466], [0.982, 2.971, 9.889], [5.785, 3.461, 12.427], [2.594, 0.757, 6.263], [7.766, 3.491, 6.258], [8.128, 0.471, 10.243], [0.278, 0.039, 5.383], [2.464, 6.873, 5.649], [5.398, 8.537, 11.329], [0.528, 1.597, 7.572], [10.151, 7.746, 10.887], [1.073, 1.298, 6.042], [7.348, 1.825, 18.115], [9.909, 2.299, 18.0], [1.114, 3.574, 17.85], [2.45, 8.702, 23.527], [0.979, 8.705, 22.134], [6.507, 10.412, 15.928], [8.95, 8.713, 21.926], [2.452, 1.7, 23.526], [8.81, 5.114, 19.792], [7.551, 3.416, 20.076], [7.602, 6.952, 20.063], [1.304, 10.454, 23.948], [8.54, 9.582, 14.466], [2.451, 5.198, 23.524], [10.367, 3.452, 22.411], [10.089, 10.432, 16.843], [7.704, 5.204, 23.511], [3.749, 6.951, 23.897], [5.114, 6.953, 22.421], [3.356, 1.718, 19.762], [3.748, 10.451, 23.902], [6.319, 0.291, 13.416], [4.736, 1.763, 18.318], [5.702, 6.675, 16.398], [8.95, 1.703, 21.929], [10.072, 8.408, 18.373], [0.982, 5.201, 22.128], [5.112, 10.452, 22.424], [3.471, 5.196, 19.868], [2.352, 6.916, 20.186], [10.148, 0.022, 20.11], [2.311, 3.552, 19.635], [3.696, 8.706, 21.941], [4.824, 5.189, 18.371], [10.13, 6.894, 20.33], [4.818, 3.471, 20.273], [10.216, 1.361, 11.653], [6.226, 8.704, 22.128], [5.115, 3.452, 22.421], [0.9, 10.333, 18.523], [10.051, 3.444, 20.317], [6.228, 1.701, 22.134], [10.28, 5.235, 18.304], [10.369, 6.953, 22.41], [8.672, 8.65, 19.854], [9.001, 6.956, 23.879], [6.558, 10.45, 23.946], [7.703, 8.704, 23.513], [8.954, 5.205, 21.926], [9.717, 1.773, 15.96], [1.304, 3.453, 23.948], [8.999, 10.455, 23.89], [3.7, 1.699, 21.94], [2.056, 8.656, 18.283], [6.162, 6.883, 18.582], [0.218, 7.784, 15.254], [7.706, 1.702, 23.517], [10.366, 10.455, 22.414], [3.748, 3.448, 23.897], [3.517, 8.727, 19.831], [8.787, 1.832, 19.715], [6.228, 5.204, 22.127], [6.559, 3.456, 23.942], [1.306, 6.95, 23.942], [4.893, 6.924, 20.268], [8.999, 3.454, 23.882], [0.972, 6.903, 18.752], [3.7, 5.199, 21.941], [6.13, 3.442, 18.571], [0.982, 1.704, 22.132], [6.56, 6.954, 23.941], [7.35, 5.168, 18.298], [5.606, 3.587, 16.442], [2.356, 10.439, 20.044], [10.071, 5.473, 14.053], [7.664, 10.427, 19.859], [7.48, 8.473, 18.025], [4.836, 10.428, 20.257], [0.633, 3.638, 12.621], [2.142, 2.594, 14.202], [6.022, 2.052, 14.876], [8.073, 2.331, 15.026], [4.932, 5.915, 11.743], [9.089, 8.424, 16.351], [6.096, 10.463, 18.299], [4.862, 8.586, 18.323], [2.71, 3.474, 16.392], [0.577, 1.066, 14.587], [2.173, 9.416, 13.06], [0.288, 3.476, 15.825], [0.395, 9.378, 13.623], [6.101, 5.533, 14.069], [4.019, 5.048, 16.26], [4.21, 10.401, 12.078]]}, "structure_after_r2SCAN": {"cell_angstrom": [10.5, 10.5, 29.0], "elements": "O O Si O Si O Si O O O O Si O Si O O Si O O O O O O Si O O O O Si O O O Si Si Si O O Si O O Si O Si O O Si Si O O Si O Si Si O Si Si O O O O O O O O O O O Si O O Si Si O O Hf Hf O O O Hf Hf O O O O Hf Hf O Hf O Hf Hf O O O O O O O Hf Hf O O O O O O O O O Hf Hf O O O Hf Hf O O Hf O Hf O O O O Hf O Hf Hf O Hf Hf O O O O O Hf O Hf O O O O O Sr O O O O Ce Ce O O Ce Ce O O O O O Ce O Ce Sr", "tags": "0000110011101101010100000011000010000101101100111010111101000110010010101112212211121221222121112122111121111221121212222122211122211222121212211111111111111111111111", "positions_angstrom": [[2.664, 7.051, 7.269], [5.564, 3.476, 7.74], [6.219, 0.589, 6.77], [2.446, 10.055, 8.68], [5.208, 4.785, 12.878], [6.713, 7.956, 14.17], [6.163, 3.412, 6.24], [1.375, 8.033, 5.236], [2.352, 1.187, 17.929], [6.607, 6.471, 9.76], [9.719, 9.165, 11.472], [8.824, 4.387, 7.058], [4.381, 1.403, 14.063], [5.906, 2.869, 10.788], [7.292, 1.156, 7.882], [10.622, 6.933, 12.172], [5.41, 6.345, 5.746], [4.044, 7.08, 9.619], [6.736, 7.254, 5.437], [0.096, 0.013, 9.484], [0.376, 8.959, 7.488], [8.032, 5.595, 7.738], [9.531, 3.603, 8.298], [0.558, 3.048, 8.32], [3.46, 4.846, 8.318], [6.916, 9.828, 6.036], [3.92, 4.383, 13.769], [5.748, 1.261, 10.331], [0.179, 8.973, 5.889], [4.008, 6.889, 5.052], [3.392, 2.081, 8.34], [5.607, 4.732, 5.422], [1.055, 2.341, 11.41], [7.649, 8.38, 6.228], [3.836, 6.4, 8.196], [9.908, 4.815, 5.917], [5.872, 1.86, 5.773], [6.953, 6.507, 14.866], [5.21, 6.528, 7.345], [1.012, 8.11, 9.906], [9.653, 0.129, 10.751], [7.77, 8.082, 7.838], [5.342, 7.049, 10.642], [9.138, 7.007, 9.831], [9.162, 8.438, 5.59], [3.307, 0.58, 7.718], [7.869, 6.794, 8.827], [7.351, 2.946, 10.011], [2.769, 5.196, 17.69], [0.934, 4.253, 5.812], [2.399, 1.531, 11.826], [4.21, 3.451, 8.604], [7.211, 1.373, 9.492], [8.524, 6.278, 15.093], [1.02, 9.357, 8.879], [7.342, 9.459, 14.254], [0.987, 2.714, 5.19], [4.623, 3.574, 10.16], [1.383, 4.032, 7.341], [1.86, 5.415, 5.178], [4.829, 0.07, 7.466], [1.03, 2.923, 9.864], [5.929, 3.355, 12.336], [2.594, 0.757, 6.263], [7.766, 3.491, 6.258], [8.161, 0.36, 10.248], [0.278, 0.039, 5.383], [2.464, 6.873, 5.649], [5.598, 8.433, 11.29], [0.528, 1.597, 7.572], [10.222, 7.673, 10.832], [1.073, 1.298, 6.042], [7.82, 1.471, 17.863], [10.378, 1.929, 17.783], [1.575, 3.192, 17.66], [2.924, 8.327, 23.292], [1.453, 8.33, 21.898], [6.94, 10.11, 15.725], [9.424, 8.338, 21.691], [2.926, 1.325, 23.291], [9.28, 4.747, 19.563], [8.021, 3.05, 19.842], [8.071, 6.596, 19.846], [1.778, 10.078, 23.712], [8.98, 9.326, 14.286], [2.925, 4.823, 23.289], [10.841, 3.076, 22.176], [10.527, 10.082, 16.616], [8.178, 4.829, 23.276], [4.223, 6.576, 23.662], [5.588, 6.578, 22.186], [3.837, 1.341, 19.526], [4.222, 10.076, 23.667], [6.738, 0.033, 13.226], [5.201, 1.414, 18.054], [6.116, 6.412, 16.252], [9.424, 1.328, 21.694], [10.532, 8.049, 18.132], [1.456, 4.826, 21.893], [5.586, 10.077, 22.188], [3.932, 4.829, 19.656], [2.808, 6.548, 19.957], [10.62, -0.356, 19.87], [2.788, 3.181, 19.401], [4.17, 8.331, 21.706], [5.288, 4.832, 18.163], [10.595, 6.531, 20.089], [5.29, 3.094, 20.036], [10.232, 1.341, 11.629], [6.7, 8.328, 21.892], [5.589, 3.076, 22.186], [1.371, 9.962, 18.285], [10.531, 3.07, 20.072], [6.702, 1.326, 21.899], [10.754, 4.862, 18.084], [10.843, 6.578, 22.174], [9.146, 8.296, 19.634], [9.475, 6.581, 23.644], [7.032, 10.075, 23.71], [8.177, 8.329, 23.278], [9.428, 4.829, 21.691], [10.111, 1.444, 15.764], [1.778, 3.078, 23.712], [9.473, 10.08, 23.654], [4.174, 1.324, 21.705], [2.523, 8.282, 18.038], [6.623, 6.525, 18.391], [0.61, 7.455, 15.068], [8.18, 1.326, 23.282], [10.84, 10.08, 22.179], [4.222, 3.073, 23.662], [3.971, 8.359, 19.605], [9.251, 1.462, 19.492], [6.702, 4.829, 21.892], [7.033, 3.081, 23.707], [1.78, 6.575, 23.707], [5.351, 6.548, 20.046], [9.473, 3.079, 23.647], [1.429, 6.545, 18.529], [4.174, 4.823, 21.705], [6.602, 3.087, 18.347], [1.456, 1.328, 21.897], [7.034, 6.579, 23.705], [7.818, 4.813, 18.076], [6.054, 3.313, 16.217], [2.814, 10.065, 19.803], [10.415, 5.23, 13.902], [8.133, 10.072, 19.635], [7.936, 8.13, 17.825], [5.29, 10.085, 20.016], [0.959, 3.467, 12.572], [2.473, 2.35, 14.053], [6.42, 1.742, 14.735], [8.492, 2.033, 14.817], [5.002, 5.832, 11.711], [9.474, 8.112, 16.167], [6.555, 10.11, 18.085], [5.328, 8.231, 18.128], [3.152, 3.134, 16.19], [0.973, 0.751, 14.4], [2.606, 9.018, 12.984], [0.718, 3.123, 15.618], [0.815, 9.084, 13.483], [6.309, 5.32, 13.95], [4.426, 4.766, 16.092], [4.456, 10.277, 12.02]]}, "run_times": ["melt and quench of 2 cells with the learned potential PET-MAD, 64 runs (166 atoms): 2,033 to 5,588 s each on 4 vCPUs (AMD EPYC, Intel Xeon).", "r²SCAN relaxation, 128 runs (166 atoms): 487 to 14,001 s each on 16 vCPUs (AMD EPYC, Intel Xeon).", "HSE06 single point, 4 runs (166 atoms): 531 to 1,068 s each on 16 vCPUs (AMD EPYC, Intel Xeon)."]}